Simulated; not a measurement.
{"material": "amorphous SiO₂/largely crystalline HfO₂ with an oxide layer of Li, at 10.9×10¹⁴ cations/cm²", "family": "thinner and thicker dipole layers between amorphous silica and largely crystalline hafnia", "design": {"dopant": "Li", "codopant": null, "share": 50, "cations": 12}, "added_cations_1e14_per_cm2": {"Li": 10.88}, "method": "Learned potentials made this structure. NEP89 quenched the two films, and PET-MAD relaxed them, and then, with every mass set to 25 u, melted the middle of the stack at 5000 K, held it at 3200 K for 4.5 ps, cooled it to 1400 K in 9 ps and then to 100 K, and relaxed it. r²SCAN at 500 eV (PAW, Γ point, dipole correction) then relaxed it for up to 12 steps, towards 0.12 eV/Å. Atoms tagged 0 stayed where the potentials put them, and those tagged 2 moved as one body. The undoped stacks' and crystalline oxides' values were calculated beforehand in the DFT code, with the same PAW files. A threshold shift is the vacuum step of a blank, which is the same stack with a layer of HfO₂, less this stack's. The blank's layer has as many cations as this one. What HSE06 adds to the blank is taken from a blank with eight. No cell was tested for whether bonds still join the silica to the hafnia.", "check_against_measurements": "At this dose the method failed its check. With La, Al and Y, mean shifts from the blank were 0.37 V off, where predicting no shift gives 0.29, though the three came out in the measured order. From the stack with no layer, which wasn't the check's zero, they were 0.20 V off. The measured values were interpolated or scaled from other doses, and the other elements and quantities are unchecked at this one. No measured shift was compared for Li.", "limits": "There is no silicon channel, gate metal or fixed charge, and the layer was put at the interface by hand. The potentials have no explicit long-range electrostatics. PET-MAD's energies favour large dipoles more than r²SCAN's do, so it probably exaggerates differences between layers. The slab's free faces can set its gap. The melt's height is fixed by an assumed volume for each oxide, which the added thickness mostly repeats.", "note": "This is one small glass. Its step scatters from glass to glass by 0.6 to 1.2 V, depending on the layer, so only the mean of many is a prediction. A state's shares are as the DFT code divides it among the atoms, and another division would give other shares.", "zero_of_the_shifts": "The blank only adds HfO₂ to HfO₂, which should shift nothing, yet its vacuum step lies 0.41 ± 0.05 V from that of the stack with no layer, for an unknown cause. So the zero of these shifts is unsure by about that much, and those from the blank were mostly more negative than the measured ones.", "threshold_shift_of_all_cells_V": {"mean": -1.073, "standard_error": 0.085, "cells": 125, "mean_from_the_stack_with_no_layer": -0.671}, "r2SCAN": {"vacuum_step_hafnia_less_silica_eV": 0.569, "slab_gap_eV": 3.645, "highest_filled_state_shares": {"O": 0.96, "Si": 0.0, "Hf": 0.04, "Li": 0.0}, "lowest_empty_state_shares": {"O": 0.62, "Si": 0.19, "Hf": 0.1, "Li": 0.09}, "threshold_shift_V": -2.363, "largest_force_left_eV_per_angstrom": 0.082, "dopants": {"Li": {"effective_coordination_number": 2.93, "oxygen_bond_angstrom": 1.95, "share_of_its_oxygens_on_Si": 0.52, "share_of_its_oxygens_on_Hf": 0.72}}, "Si_O_Si_bridges": 40, "oxygens_on_one_Si": 16, "O_O_bonds": 0}, "structure_from_the_learned_potentials": {"cell_angstrom": [10.5, 10.5, 28.0], "elements": "O O O O O O O O O O Si O O Si O Si O Si Si Si O O Si O Si Si O O O O O O O O O Si Si Si Si O O O O Si Si Si Si O O O O O O Si O Si Si Si O Si Si O O O Si O O O O O O O O O Hf O O Hf O O O O Hf Hf O Hf Hf O O O O O O O Hf Hf Hf O O O Hf O O O O Hf O O O O O Hf Hf O O O O Hf O O O Hf Hf O O Hf Hf O O O Hf O Hf O O Hf Hf O Hf O Hf O O O Li O O Li Li O O Li Li O Li O Li Li Li Li Li Li", "tags": "111111010110011001101100110001111110100000001100101011010100010101000000212212122222111121121111122112211112221212222211212122112222211111212211111111111111111111", "positions_angstrom": [[3.951, 3.79, 12.752], [1.71, 5.223, 13.17], [9.553, 10.17, 10.912], [2.898, 2.201, 10.986], [10.458, 4.948, 10.96], [8.793, 3.193, 12.952], [4.453, 9.65, 6.804], [10.353, 7.857, 15.535], [8.537, 1.467, 6.356], [8.586, 6.758, 10.82], [3.332, 5.158, 13.409], [7.376, 3.233, 5.043], [0.946, 4.693, 7.045], [3.256, 2.32, 12.575], [5.661, 0.179, 10.67], [6.876, 3.673, 8.966], [5.668, 2.308, 6.568], [5.544, 0.091, 12.331], [1.484, 1.953, 10.271], [7.638, 4.477, 6.084], [7.817, 4.406, 10.08], [6.994, 2.103, 9.481], [7.037, 1.801, 5.828], [3.736, 7.984, 8.863], [5.034, 4.743, 15.734], [10.39, 10.278, 9.543], [4.227, 7.091, 6.457], [0.634, 2.072, 6.636], [2.06, 8.692, 6.938], [8.913, 8.38, 12.759], [4.277, 1.08, 12.919], [3.376, 5.58, 9.773], [10.21, 10.247, 13.575], [1.405, 0.35, 9.859], [9.068, 5.849, 13.305], [10.15, 5.696, 7.068], [8.257, 6.908, 12.399], [1.544, 3.213, 7.374], [5.978, 0.838, 9.215], [6.539, 0.26, 5.451], [0.088, 8.867, 8.77], [5.784, 6.479, 8.433], [7.687, 3.846, 7.582], [4.573, 2.698, 7.694], [5.24, 7.47, 12.325], [4.487, 6.64, 9.473], [0.469, 8.68, 7.188], [9.09, 5.178, 5.943], [5.201, 7.308, 10.746], [5.279, 3.87, 8.608], [5.018, 9.05, 12.677], [10.352, 9.984, 6.412], [0.232, 2.315, 11.208], [10.169, 9.348, 12.211], [9.738, 0.863, 8.543], [0.37, 7.548, 17.07], [5.798, 6.813, 6.826], [9.143, 5.416, 10.107], [4.536, 1.378, 8.65], [9.944, 0.983, 6.942], [3.575, 8.362, 7.274], [6.697, 6.9, 12.711], [6.461, 5.6, 5.997], [1.845, 2.307, 13.399], [6.073, 9.755, 6.667], [6.874, 0.502, 13.061], [9.519, 5.755, 8.562], [6.605, 8.215, 6.515], [3.15, 3.108, 7.033], [6.627, 10.364, 8.083], [1.504, 2.949, 8.962], [10.481, 7.232, 6.671], [4.819, 1.409, 21.14], [3.127, 5.92, 19.275], [1.317, 8.13, 22.53], [1.314, 9.384, 20.946], [5.182, 2.076, 18.502], [6.565, 5.546, 21.429], [1.046, 6.049, 17.07], [1.319, 6.659, 21.142], [6.565, 4.171, 22.899], [8.313, 9.386, 20.947], [10.066, 5.547, 21.429], [4.818, 2.879, 22.531], [4.683, 8.596, 17.809], [1.534, 10.5, 17.795], [8.262, 4.61, 14.769], [5.063, 3.168, 16.14], [8.316, 6.662, 21.139], [0.128, 3.174, 18.248], [0.428, 0.89, 16.288], [1.319, 4.133, 20.95], [6.652, 10.409, 19.25], [2.64, 3.402, 18.483], [6.726, 2.368, 17.284], [1.372, 4.859, 18.694], [9.768, 2.434, 16.681], [3.068, 1.731, 22.957], [3.066, 4.172, 22.908], [6.469, 5.764, 19.354], [8.527, 9.761, 18.685], [10.062, 1.732, 22.957], [3.068, 6.982, 22.957], [8.621, 5.701, 16.349], [1.544, 8.628, 17.37], [4.87, 6.761, 18.696], [8.432, 1.384, 17.879], [6.566, 9.422, 22.905], [8.317, 1.414, 21.131], [4.816, 6.661, 21.138], [10.37, 3.753, 14.995], [10.064, 0.296, 21.43], [4.7, 0.136, 18.463], [6.565, 6.98, 22.956], [10.066, 6.982, 22.955], [4.822, 9.385, 20.944], [4.813, 4.134, 20.948], [3.066, 0.296, 21.429], [2.873, 0.349, 19.336], [10.3, 0.078, 19.159], [1.315, 1.409, 21.146], [6.419, 8.846, 16.567], [4.818, 8.13, 22.529], [7.701, 3.917, 18.011], [3.067, 9.423, 22.898], [8.316, 2.88, 22.526], [8.99, 9.047, 14.868], [6.297, 4.959, 14.749], [8.316, 4.138, 20.944], [6.571, 1.729, 22.954], [8.315, 8.131, 22.53], [10.065, 4.174, 22.901], [6.569, 0.294, 21.429], [7.17, 7.84, 18.102], [9.662, 7.802, 18.133], [0.191, 3.656, 12.842], [8.27, 5.975, 18.284], [5.862, 0.289, 16.607], [1.316, 2.882, 22.534], [8.341, 9.709, 16.618], [3.067, 5.544, 21.434], [10.061, 9.424, 22.902], [7.184, 8.235, 14.89], [3.556, 5.024, 15.018], [3.61, 2.523, 17.25], [3.234, 0.622, 16.886], [9.96, 5.454, 19.329], [4.497, 1.013, 15.475], [8.774, 3.097, 19.379], [5.056, 5.8, 16.978], [0.934, 8.496, 11.76], [7.735, 1.858, 13.832], [1.5, 2.335, 19.514], [4.061, 6.541, 12.958], [4.287, 3.395, 19.37], [7.96, 2.686, 15.554], [1.224, 5.162, 15.371], [8.636, 2.213, 11.258], [1.787, 4.824, 9.905], [1.013, 0.884, 14.443], [0.857, 6.622, 12.159], [2.28, 8.878, 10.441]]}, "structure_after_r2SCAN": {"cell_angstrom": [10.5, 10.5, 28.0], "elements": "O O O O O O O O O O Si O O Si O Si O Si Si Si O O Si O Si Si O O O O O O O O O Si Si Si Si O O O O Si Si Si Si O O O O O O Si O Si Si Si O Si Si O O O Si O O O O O O O O O Hf O O Hf O O O O Hf Hf O Hf Hf O O O O O O O Hf Hf Hf O O O Hf O O O O Hf O O O O O Hf Hf O O O O Hf O O O Hf Hf O O Hf Hf O O O Hf O Hf O O Hf Hf O Hf O Hf O O O Li O O Li Li O O Li Li O Li O Li Li Li Li Li Li", "tags": "111111010110011001101100110001111110100000001100101011010100010101000000212212122222111121121111122112211112221212222211212122112222211111212211111111111111111111", "positions_angstrom": [[4.15, 3.865, 12.617], [1.92, 5.27, 13.106], [9.687, 10.198, 10.932], [3.036, 2.201, 10.927], [10.501, 4.863, 10.902], [8.978, 3.137, 13.007], [4.453, 9.65, 6.804], [10.728, 7.879, 15.473], [8.537, 1.467, 6.356], [8.73, 6.768, 10.814], [3.539, 5.204, 13.347], [7.376, 3.233, 5.043], [0.946, 4.693, 7.045], [3.448, 2.391, 12.506], [5.677, 0.117, 10.62], [6.876, 3.673, 8.966], [5.668, 2.308, 6.568], [5.73, 0.172, 12.269], [1.597, 1.94, 10.263], [7.638, 4.477, 6.084], [7.778, 4.473, 10.058], [6.978, 2.104, 9.447], [7.037, 1.801, 5.828], [3.736, 7.984, 8.863], [5.288, 4.751, 15.683], [10.458, 10.299, 9.52], [4.227, 7.091, 6.457], [0.634, 2.072, 6.636], [2.06, 8.692, 6.938], [9.203, 8.361, 12.755], [4.504, 1.176, 12.855], [3.46, 5.634, 9.902], [10.487, 10.28, 13.522], [1.492, 0.364, 9.756], [9.246, 5.828, 13.254], [10.15, 5.696, 7.068], [8.451, 6.936, 12.395], [1.544, 3.213, 7.374], [5.978, 0.838, 9.215], [6.539, 0.26, 5.451], [0.088, 8.867, 8.77], [5.784, 6.479, 8.433], [7.687, 3.846, 7.582], [4.573, 2.698, 7.694], [5.426, 7.565, 12.325], [4.547, 6.694, 9.526], [0.469, 8.68, 7.188], [9.09, 5.178, 5.943], [5.29, 7.456, 10.737], [5.279, 3.87, 8.608], [5.285, 9.144, 12.736], [10.352, 9.984, 6.412], [0.398, 2.234, 11.272], [10.399, 9.367, 12.179], [9.738, 0.863, 8.543], [0.742, 7.6, 17.021], [5.798, 6.813, 6.826], [9.171, 5.378, 10.105], [4.536, 1.378, 8.65], [9.944, 0.983, 6.942], [3.575, 8.362, 7.274], [6.885, 6.987, 12.671], [6.461, 5.6, 5.997], [2.077, 2.373, 13.368], [6.073, 9.755, 6.667], [7.136, 0.707, 12.77], [9.519, 5.755, 8.562], [6.605, 8.215, 6.515], [3.15, 3.108, 7.033], [6.627, 10.364, 8.083], [1.504, 2.949, 8.962], [10.481, 7.232, 6.671], [5.18, 1.522, 21.088], [3.473, 6.006, 19.226], [1.678, 8.244, 22.478], [1.675, 9.497, 20.895], [5.479, 2.146, 18.465], [6.926, 5.659, 21.378], [1.396, 6.098, 17.025], [1.68, 6.772, 21.09], [6.926, 4.284, 22.848], [8.674, 9.499, 20.895], [10.427, 5.661, 21.378], [5.179, 2.992, 22.48], [5.038, 8.668, 17.755], [1.875, 10.547, 17.748], [8.511, 4.664, 14.801], [5.358, 3.175, 16.081], [8.677, 6.775, 21.088], [0.476, 3.235, 18.174], [0.751, 0.923, 16.23], [1.68, 4.246, 20.898], [6.999, 10.51, 19.188], [2.984, 3.472, 18.448], [7.067, 2.427, 17.313], [1.73, 4.929, 18.668], [10.106, 2.476, 16.631], [3.429, 1.844, 22.906], [3.427, 4.285, 22.856], [6.814, 5.866, 19.294], [8.877, 9.862, 18.653], [10.422, 1.846, 22.905], [3.429, 7.096, 22.906], [8.906, 5.808, 16.314], [1.918, 8.687, 17.288], [5.207, 6.822, 18.631], [8.781, 1.445, 17.852], [6.927, 9.536, 22.853], [8.678, 1.527, 21.08], [5.177, 6.774, 21.086], [10.618, 3.818, 14.964], [10.425, 0.41, 21.379], [5.031, 0.197, 18.429], [6.926, 7.093, 22.905], [10.427, 7.095, 22.904], [5.183, 9.498, 20.893], [5.174, 4.247, 20.897], [3.427, 0.41, 21.378], [3.208, 0.428, 19.282], [10.672, 0.161, 19.09], [1.676, 1.522, 21.095], [6.768, 8.939, 16.53], [5.179, 8.243, 22.478], [8.046, 3.996, 17.989], [3.428, 9.536, 22.847], [8.677, 2.994, 22.474], [9.352, 9.082, 14.871], [6.547, 4.991, 14.691], [8.677, 4.251, 20.892], [6.932, 1.842, 22.903], [8.676, 8.244, 22.479], [10.426, 4.287, 22.849], [6.93, 0.407, 21.377], [7.528, 7.935, 18.058], [10.03, 7.879, 18.072], [0.317, 3.671, 12.796], [8.619, 6.066, 18.262], [6.216, 0.38, 16.563], [1.677, 2.995, 22.482], [8.698, 9.784, 16.572], [3.428, 5.657, 21.383], [10.422, 9.537, 22.85], [7.529, 8.32, 14.848], [3.812, 5.009, 14.945], [3.94, 2.568, 17.251], [3.567, 0.688, 16.842], [10.312, 5.526, 19.271], [4.822, 1.188, 15.528], [9.181, 3.236, 19.332], [5.324, 5.808, 16.926], [1.165, 8.559, 11.665], [7.698, 2.026, 13.902], [1.839, 2.37, 19.43], [4.259, 6.621, 12.958], [4.634, 3.49, 19.335], [8.23, 2.745, 15.568], [1.471, 5.205, 15.322], [8.744, 1.583, 11.764], [1.859, 4.848, 9.942], [1.342, 0.907, 14.4], [1.115, 6.719, 12.184], [2.497, 8.932, 10.353]]}, "run_times": ["melt and quench of 2 cells with the learned potential PET-MAD, 64 runs (162 atoms): 2,382 to 5,534 s each on 4 vCPUs (AMD EPYC, Intel Xeon).", "r²SCAN relaxation, 125 runs (162 atoms): 84 to 815 s each on 16 vCPUs (AMD EPYC, Intel Xeon).", "HSE06 single point, 4 runs (162 atoms): 413 to 590 s each on 16 vCPUs (AMD EPYC)."]}